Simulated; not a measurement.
{"material": "amorphous Ge₀.₉Zn₀.₁O₁.₉ on GaN", "family": "amorphous insulators on GaN and silicon carbide", "design": {"channel": "GaN", "host": "Ge", "guest": "Zn", "share": 0.1, "nitrogen": 0}, "what": "one periodic stack of amorphous Ge₀.₉Zn₀.₁O₁.₉ and GaN(0001), with two interfaces", "formula": "Ga120Zn4Ge37H18N120O87", "method": "Quenched from the melt with the learned potential PET-MAD, and partly relaxed in r²SCAN with the channel's inner planes held. The barriers use this stack's line-up, HSE06 edges for the channel, and dielectric-dependent PBE0 edges for the vibrating glass. The channel is two mirrored halves, whose backs are capped with hydrogen and face each other across a gap.", "check_against_measurements": {"summary": "Barriers for holes were compared with 18 photoemission values from three groups, mostly of simple oxides on GaN. A change of insulator within one group's values was 0.63 eV off, against 1.03 eV for predicting no change, but among the metal oxides alone it was hardly better than predicting no change. Barriers for electrons failed the same check (1.6 eV off, no better than no change), and oxynitrides, the interface's own dipole and the other properties are unchecked.", "properties": {"barrier for holes": {"bar": "missed, with an error in a change of 0.63 eV, where 0.5 was allowed and predicting no change gives 1.03", "least_change_taken_as_resolved": "0.65 eV"}}, "failed": {"barrier for electrons": "an error in a change of 1.63 eV, against a bar of 0.50 and 1.60 for predicting no change"}}, "known_limit": "Against 12 measured cases on GaN and SiC, ten of this method's conduction edges were within about 0.8 eV, as often high as low. MgO's was about 3 eV too low, and that of an oxide of Al and Ti 1.5 eV too high. So a change in the barrier for electrons between insulators was no better than predicting none.", "caveats": ["By our own rule, a cell is partly crystallised if its cations' strongest Bragg peak is over half a perfect crystal's. Glassy ones have 0.15 to 0.4 of it, and some lie between.", "The hybrid's gaps of these glasses can miss those of real films by about 2 eV either way. Silica's is 9.9 eV against a measured 8.9 (Afanas'ev and Stesmans, 2000), and MgO's barriers on GaN are 2.3 eV for holes and 0.1 for electrons, against a measured 1.2 and 2.8 (Supardan and colleagues, 2019)."], "quench_ps": 13.8, "partly_crystallised": false, "strongest_bragg_peak_of_the_cations": 0.2, "barriers_ev": {"electrons": 0.643, "holes": 2.363}, "r2scan_gap_at_one_k_point_ev": 2.287, "largest_force_left_ev_angstrom": 0.023, "structure_from_learned_potential": {"lattice_angstrom": [[9.567, 5.524, 0.0], [-9.567, 5.524, 0.0], [0.0, 0.0, 47.996]], "sites_fractional": [["Ga", 0.0031, 0.5048, 0.5833], ["Ga", 0.1745, 0.8384, 0.5826], ["Ga", 0.0047, 0.0001, 0.5845], ["Ga", 0.1698, 0.3377, 0.5852], ["Ga", 0.335, 0.667, 0.586], ["Ga", 0.3406, 0.1693, 0.5853], ["Ga", 0.5034, 0.5011, 0.582], ["Ga", 0.6717, 0.8344, 0.5848], ["Ga", 0.5043, 0.0038, 0.5856], ["Ga", 0.6728, 0.3362, 0.5849], ["Ga", 0.8325, 0.665, 0.5822], ["Ga", 0.8383, 0.1697, 0.5866], ["N", 0.1717, 0.6693, 0.5709], ["N", 0.3403, 0.0049, 0.57], ["N", 0.1714, 0.1697, 0.5725], ["N", 0.3364, 0.5017, 0.5707], ["N", 0.5038, 0.8349, 0.5728], ["N", 0.5058, 0.3366, 0.5707], ["N", 0.6686, 0.6689, 0.5701], ["N", 0.8376, 0.002, 0.572], ["N", 0.6737, 0.1691, 0.5714], ["N", 0.8356, 0.5008, 0.5701], ["N", 0.0013, 0.8323, 0.5708], ["N", 0.0032, 0.3365, 0.5716], ["Ga", 0.1677, 0.6668, 0.5305], ["Ga", 0.3351, 0.0014, 0.5303], ["Ga", 0.1679, 0.1675, 0.5312], ["Ga", 0.3331, 0.5003, 0.5305], ["Ga", 0.5003, 0.8337, 0.5315], ["Ga", 0.5008, 0.3332, 0.5305], ["Ga", 0.6668, 0.6673, 0.5298], ["Ga", 0.8338, 0.0008, 0.5311], ["Ga", 0.6679, 0.1669, 0.5311], ["Ga", 0.833, 0.4992, 0.53], ["Ga", 0.0003, 0.8334, 0.5303], ["Ga", 0.9999, 0.333, 0.531], ["N", 0.0, 0.5, 0.5171], ["N", 0.1667, 0.8333, 0.5171], ["N", 0.0, 0.0, 0.5171], ["N", 0.1667, 0.3333, 0.5171], ["N", 0.3333, 0.6667, 0.5171], ["N", 0.3333, 0.1667, 0.5171], ["N", 0.5, 0.5, 0.5171], ["N", 0.6667, 0.8333, 0.5171], ["N", 0.5, 0.0, 0.5171], ["N", 0.6667, 0.3333, 0.5171], ["N", 0.8333, 0.6667, 0.5171], ["N", 0.8333, 0.1667, 0.5171], ["Ga", 0.0, 0.5, 0.4764], ["Ga", 0.1667, 0.8333, 0.4764], ["Ga", 0.0, 0.0, 0.4764], ["Ga", 0.1667, 0.3333, 0.4764], ["Ga", 0.3333, 0.6667, 0.4764], ["Ga", 0.3333, 0.1667, 0.4764], ["Ga", 0.5, 0.5, 0.4764], ["Ga", 0.6667, 0.8333, 0.4764], ["Ga", 0.5, 0.0, 0.4764], ["Ga", 0.6667, 0.3333, 0.4764], ["Ga", 0.8333, 0.6667, 0.4764], ["Ga", 0.8333, 0.1667, 0.4764], ["N", 0.1667, 0.6667, 0.463], ["N", 0.3333, 1.0, 0.463], ["N", 0.1667, 0.1667, 0.463], ["N", 0.3333, 0.5, 0.463], ["N", 0.5, 0.8333, 0.463], ["N", 0.5, 0.3333, 0.463], ["N", 0.6667, 0.6667, 0.463], ["N", 0.8333, 1.0, 0.463], ["N", 0.6667, 0.1667, 0.463], ["N", 0.8333, 0.5, 0.463], ["N", 0.0, 0.8333, 0.463], ["N", 1.0, 0.3333, 0.463], ["Ga", 0.1667, 0.6667, 0.4222], ["Ga", 0.3333, 1.0, 0.4222], ["Ga", 0.1667, 0.1667, 0.4222], ["Ga", 0.3333, 0.5, 0.4222], ["Ga", 0.5, 0.8333, 0.4222], ["Ga", 0.5, 0.3333, 0.4222], ["Ga", 0.6667, 0.6667, 0.4222], ["Ga", 0.8333, 1.0, 0.4222], ["Ga", 0.6667, 0.1667, 0.4222], ["Ga", 0.8333, 0.5, 0.4222], ["Ga", 0.0, 0.8333, 0.4222], ["Ga", 1.0, 0.3333, 0.4222], ["N", 0.0, 0.5, 0.4089], ["N", 0.1667, 0.8333, 0.4089], ["N", 0.0, 0.0, 0.4089], ["N", 0.1667, 0.3333, 0.4089], ["N", 0.3333, 0.6667, 0.4089], ["N", 0.3333, 0.1667, 0.4089], ["N", 0.5, 0.5, 0.4089], ["N", 0.6667, 0.8333, 0.4089], ["N", 0.5, 0.0, 0.4089], ["N", 0.6667, 0.3333, 0.4089], ["N", 0.8333, 0.6667, 0.4089], ["N", 0.8333, 0.1667, 0.4089], ["Ga", 0.0, 0.5, 0.3681], ["Ga", 0.1667, 0.8333, 0.3681], ["Ga", 0.0, 0.0, 0.3681], ["Ga", 0.1667, 0.3333, 0.3681], ["Ga", 0.3333, 0.6667, 0.3681], ["Ga", 0.3333, 0.1667, 0.3681], ["Ga", 0.5, 0.5, 0.3681], ["Ga", 0.6667, 0.8333, 0.3681], ["Ga", 0.5, 0.0, 0.3681], ["Ga", 0.6667, 0.3333, 0.3681], ["Ga", 0.8333, 0.6667, 0.3681], ["Ga", 0.8333, 0.1667, 0.3681], ["N", 0.1667, 0.6667, 0.3548], ["N", 0.3333, 1.0, 0.3548], ["N", 0.1667, 0.1667, 0.3548], ["N", 0.3333, 0.5, 0.3548], ["N", 0.5, 0.8333, 0.3548], ["N", 0.5, 0.3333, 0.3548], ["N", 0.6667, 0.6667, 0.3548], ["N", 0.8333, 1.0, 0.3548], ["N", 0.6667, 0.1667, 0.3548], ["N", 0.8333, 0.5, 0.3548], ["N", 0.0, 0.8333, 0.3548], ["N", 1.0, 0.3333, 0.3548], ["H", 0.3333, 1.0, 0.3335], ["H", 0.1667, 0.1667, 0.3335], ["H", 0.3333, 0.5, 0.3335], ["H", 0.5, 0.8333, 0.3335], ["H", 0.6667, 0.6667, 0.3335], ["H", 0.6667, 0.1667, 0.3335], ["H", 0.8333, 0.5, 0.3335], ["H", 0.0, 0.8333, 0.3335], ["H", 1.0, 0.3333, 0.3335], ["Ga", 0.9967, 0.4931, 0.9983], ["Ga", 0.1652, 0.8311, 0.9991], ["Ga", 0.0013, 0.0016, 0.0017], ["Ga", 0.164, 0.3313, 0.0007], ["Ga", 0.3311, 0.6656, 0.9998], ["Ga", 0.3292, 0.1654, 0.0009], ["Ga", 0.5002, 0.5015, 0.0016], ["Ga", 0.6674, 0.8327, 0.9992], ["Ga", 0.4976, 0.9974, 0.002], ["Ga", 0.6598, 0.3289, 0.0007], ["Ga", 0.8318, 0.6666, 0.9996], ["Ga", 0.8239, 0.165, 0.0011], ["N", 0.1611, 0.662, 0.0128], ["N", 0.3312, 0.9994, 0.0135], ["N", 0.1647, 0.166, 0.0144], ["N", 0.3307, 0.4994, 0.0132], ["N", 0.5013, 0.8321, 0.0135], ["N", 0.4967, 0.3316, 0.0145], ["N", 0.6672, 0.6682, 0.014], ["N", 0.8329, 0.002, 0.0133], ["N", 0.6591, 0.1647, 0.015], ["N", 0.8295, 0.4968, 0.0117], ["N", 0.0011, 0.8339, 0.0134], ["N", 0.9952, 0.3286, 0.0137], ["Ga", 0.1657, 0.6659, 0.0534], ["Ga", 0.3328, 0.9999, 0.054], ["Ga", 0.1666, 0.1668, 0.0546], ["Ga", 0.333, 0.5002, 0.0539], ["Ga", 0.5006, 0.8328, 0.054], ["Ga", 0.4997, 0.3329, 0.0545], ["Ga", 0.6673, 0.6674, 0.0541], ["Ga", 0.8331, 0.0002, 0.054], ["Ga", 0.6656, 0.1666, 0.0549], ["Ga", 0.8333, 0.4998, 0.0532], ["Ga", 0.0007, 0.8333, 0.0539], ["Ga", 0.9995, 0.3331, 0.054], ["N", 0.0, 0.5, 0.0674], ["N", 0.1667, 0.8333, 0.0674], ["N", 0.0, 0.0, 0.0674], ["N", 0.1667, 0.3333, 0.0674], ["N", 0.3333, 0.6667, 0.0674], ["N", 0.3333, 0.1667, 0.0674], ["N", 0.5, 0.5, 0.0674], ["N", 0.6667, 0.8333, 0.0674], ["N", 0.5, 0.0, 0.0674], ["N", 0.6667, 0.3333, 0.0674], ["N", 0.8333, 0.6667, 0.0674], ["N", 0.8333, 0.1667, 0.0674], ["Ga", 0.0, 0.5, 0.1082], ["Ga", 0.1667, 0.8333, 0.1082], ["Ga", 0.0, 0.0, 0.1082], ["Ga", 0.1667, 0.3333, 0.1082], ["Ga", 0.3333, 0.6667, 0.1082], ["Ga", 0.3333, 0.1667, 0.1082], ["Ga", 0.5, 0.5, 0.1082], ["Ga", 0.6667, 0.8333, 0.1082], ["Ga", 0.5, 0.0, 0.1082], ["Ga", 0.6667, 0.3333, 0.1082], ["Ga", 0.8333, 0.6667, 0.1082], ["Ga", 0.8333, 0.1667, 0.1082], ["N", 0.1667, 0.6667, 0.1216], ["N", 0.3333, 1.0, 0.1216], ["N", 0.1667, 0.1667, 0.1216], ["N", 0.3333, 0.5, 0.1216], ["N", 0.5, 0.8333, 0.1216], ["N", 0.5, 0.3333, 0.1216], ["N", 0.6667, 0.6667, 0.1216], ["N", 0.8333, 1.0, 0.1216], ["N", 0.6667, 0.1667, 0.1216], ["N", 0.8333, 0.5, 0.1216], ["N", 0.0, 0.8333, 0.1216], ["N", 1.0, 0.3333, 0.1216], ["Ga", 0.1667, 0.6667, 0.1623], ["Ga", 0.3333, 1.0, 0.1623], ["Ga", 0.1667, 0.1667, 0.1623], ["Ga", 0.3333, 0.5, 0.1623], ["Ga", 0.5, 0.8333, 0.1623], ["Ga", 0.5, 0.3333, 0.1623], ["Ga", 0.6667, 0.6667, 0.1623], ["Ga", 0.8333, 1.0, 0.1623], ["Ga", 0.6667, 0.1667, 0.1623], ["Ga", 0.8333, 0.5, 0.1623], ["Ga", 0.0, 0.8333, 0.1623], ["Ga", 1.0, 0.3333, 0.1623], ["N", 0.0, 0.5, 0.1757], ["N", 0.1667, 0.8333, 0.1757], ["N", 0.0, 0.0, 0.1757], ["N", 0.1667, 0.3333, 0.1757], ["N", 0.3333, 0.6667, 0.1757], ["N", 0.3333, 0.1667, 0.1757], ["N", 0.5, 0.5, 0.1757], ["N", 0.6667, 0.8333, 0.1757], ["N", 0.5, 0.0, 0.1757], ["N", 0.6667, 0.3333, 0.1757], ["N", 0.8333, 0.6667, 0.1757], ["N", 0.8333, 0.1667, 0.1757], ["Ga", 0.0, 0.5, 0.2164], ["Ga", 0.1667, 0.8333, 0.2164], ["Ga", 0.0, 0.0, 0.2164], ["Ga", 0.1667, 0.3333, 0.2164], ["Ga", 0.3333, 0.6667, 0.2164], ["Ga", 0.3333, 0.1667, 0.2164], ["Ga", 0.5, 0.5, 0.2164], ["Ga", 0.6667, 0.8333, 0.2164], ["Ga", 0.5, 0.0, 0.2164], ["Ga", 0.6667, 0.3333, 0.2164], ["Ga", 0.8333, 0.6667, 0.2164], ["Ga", 0.8333, 0.1667, 0.2164], ["N", 0.1667, 0.6667, 0.2298], ["N", 0.3333, 1.0, 0.2298], ["N", 0.1667, 0.1667, 0.2298], ["N", 0.3333, 0.5, 0.2298], ["N", 0.5, 0.8333, 0.2298], ["N", 0.5, 0.3333, 0.2298], ["N", 0.6667, 0.6667, 0.2298], ["N", 0.8333, 1.0, 0.2298], ["N", 0.6667, 0.1667, 0.2298], ["N", 0.8333, 0.5, 0.2298], ["N", 0.0, 0.8333, 0.2298], ["N", 1.0, 0.3333, 0.2298], ["H", 0.3333, 1.0, 0.251], ["H", 0.1667, 0.1667, 0.251], ["H", 0.3333, 0.5, 0.251], ["H", 0.5, 0.8333, 0.251], ["H", 0.6667, 0.6667, 0.251], ["H", 0.6667, 0.1667, 0.251], ["H", 0.8333, 0.5, 0.251], ["H", 0.0, 0.8333, 0.251], ["H", 1.0, 0.3333, 0.251], ["O", 0.6623, 0.7965, 0.7787], ["O", 0.3325, 0.9823, 0.711], ["O", 0.5101, 0.6731, 0.6617], ["O", 0.6706, 0.3295, 0.6233], ["Ge", 0.0975, 0.907, 0.6406], ["O", 0.7679, 0.2659, 0.9194], ["O", 0.065, 0.0035, 0.7191], ["O", 0.5203, 0.03, 0.6231], ["Ge", 0.3737, 0.7588, 0.7792], ["O", 0.3325, 0.4035, 0.6663], ["O", 0.3404, 0.9397, 0.8604], ["O", 0.7859, 0.1424, 0.7735], ["O", 0.708, 0.8525, 0.9618], ["O", 0.0101, 0.9827, 0.6231], ["Ge", 0.6777, 0.3464, 0.8406], ["Ge", 0.0901, 0.1698, 0.9416], ["Zn", 0.2322, 0.7678, 0.7204], ["Ge", 0.8908, 0.9081, 0.7086], ["Ge", 0.221, 0.0521, 0.7011], ["Ge", 0.8461, 0.8383, 0.9487], ["Ge", 0.3642, 0.3911, 0.7007], ["O", 0.3503, 0.1761, 0.8713], ["Ge", 0.3443, 0.5126, 0.6381], ["O", 0.6307, 0.1341, 0.7237], ["Ge", 0.6538, 0.6667, 0.6408], ["O", 0.5247, 0.1881, 0.6724], ["O", 0.0132, 0.411, 0.9054], ["O", 0.5322, 0.1102, 0.7826], ["O", 0.2201, 0.749, 0.7643], ["O", 0.8037, 0.9062, 0.8609], ["Zn", 0.0002, 0.3484, 0.6436], ["O", 0.3554, 0.5961, 0.7805], ["O", 0.3363, 0.8212, 0.9121], ["Ge", 0.9016, 0.5808, 0.6425], ["O", 0.7853, 0.3969, 0.8698], ["Ge", 0.4794, 0.7699, 0.687], ["O", 0.8585, 0.7859, 0.8108], ["O", 0.0098, 0.0025, 0.9611], ["O", 0.5845, 0.9436, 0.8812], ["Ge", 0.9423, 0.5534, 0.7053], ["O", 0.4768, 0.358, 0.9141], ["O", 0.0503, 0.7271, 0.7123], ["Ge", 0.5192, 0.1783, 0.6353], ["O", 0.0882, 0.7588, 0.818], ["O", 0.5687, 0.4149, 0.8443], ["Ge", 0.6227, 0.1531, 0.9425], ["O", 0.0062, 0.0844, 0.7891], ["O", 0.0409, 0.2499, 0.7422], ["O", 0.5253, 0.4965, 0.9644], ["O", 0.4984, 0.8718, 0.7534], ["O", 0.9905, 0.466, 0.9608], ["O", 0.4049, 0.8583, 0.8099], ["O", 0.3731, 0.1842, 0.6227], ["Ge", 0.527, 0.5347, 0.8583], ["Ge", 0.5469, 0.0318, 0.8132], ["O", 0.3304, 0.2252, 0.7098], ["Ge", 0.692, 0.5874, 0.7054], ["O", 0.3489, 0.6933, 0.9624], ["O", 0.3556, 0.4326, 0.8712], ["O", 0.5044, 0.106, 0.9135], ["Ge", 0.4714, 0.3363, 0.9496], ["Ge", 0.1789, 0.1013, 0.7861], ["O", 0.5222, 0.4947, 0.7179], ["O", 0.7317, 0.3611, 0.7583], ["O", 0.8033, 0.7421, 0.7239], ["O", 0.9094, 0.4825, 0.6708], ["Ge", 0.9364, 0.3225, 0.9393], ["O", 0.6157, 0.6384, 0.8874], ["O", 0.1776, 0.1853, 0.9106], ["O", 0.1501, 0.3172, 0.9627], ["Ge", 0.7872, 0.7731, 0.8829], ["O", 0.2014, 0.8488, 0.9617], ["Ge", 0.5085, 0.0654, 0.6966], ["O", 0.505, 0.5281, 0.6215], ["Ge", 0.7265, 0.009, 0.8584], ["Ge", 0.6661, 0.1846, 0.7582], ["O", 0.8745, 0.1729, 0.6242], ["Ge", 0.0896, 0.7737, 0.7811], ["Ge", 0.3307, 0.2907, 0.8923], ["O", 0.5633, 0.6528, 0.8304], ["O", 0.3191, 0.1937, 0.9629], ["Zn", 0.8629, 0.0161, 0.6425], ["O", 0.1945, 0.8622, 0.6198], ["O", 0.8582, 0.7005, 0.9623], ["O", 0.9891, 0.7489, 0.6577], ["O", 0.7776, 0.1913, 0.965], ["O", 0.8612, 0.6873, 0.8642], ["O", 0.9379, 0.1656, 0.9305], ["O", 0.711, 0.826, 0.623], ["Ge", 0.6343, 0.8382, 0.7457], ["O", 0.183, 0.374, 0.6233], ["O", 0.2709, 0.0933, 0.8156], ["Ge", 0.781, 0.4936, 0.782], ["O", 0.9346, 0.6329, 0.769], ["O", 0.8384, 0.9198, 0.6764], ["O", 0.5744, 0.1624, 0.8386], ["O", 0.8731, 0.8552, 0.9132], ["O", 0.7043, 0.5985, 0.6689], ["O", 0.3082, 0.6893, 0.6964], ["Ge", 0.0731, 0.3574, 0.7122], ["Ge", 0.9202, 0.1165, 0.7623], ["O", 0.0271, 0.2873, 0.6801], ["O", 0.1929, 0.0297, 0.6661], ["O", 0.0116, 0.4652, 0.7242], ["O", 0.4999, 0.991, 0.9619], ["O", 0.6816, 0.0002, 0.8232], ["O", 0.6013, 0.2871, 0.9611], ["O", 0.8549, 0.1805, 0.8662], ["O", 0.5877, 0.7593, 0.7135], ["O", 0.6496, 0.5378, 0.7848], ["O", 0.7899, 0.622, 0.6206], ["Ge", 0.2581, 0.0351, 0.8498], ["O", 0.8157, 0.9763, 0.7371], ["Ge", 0.9704, 0.7906, 0.8373], ["Ge", 0.3348, 0.8286, 0.9481], ["Ge", 0.6796, 0.6884, 0.8027], ["O", 0.5486, 0.9484, 0.6806], ["O", 0.1329, 0.9401, 0.7695], ["O", 0.0784, 0.9422, 0.8564], ["Zn", 0.2903, 0.4229, 0.763], ["Ge", 0.4412, 0.9628, 0.8904], ["O", 0.9842, 0.5091, 0.6216], ["Ge", 0.8621, 0.3143, 0.8862], ["O", 0.801, 0.4306, 0.8141], ["O", 0.2579, 0.4364, 0.721], ["O", 0.3324, 0.6525, 0.624], ["O", 0.767, 0.4886, 0.7141], ["O", 0.2885, 0.2577, 0.7709]]}, "structure_after_r2scan": {"lattice_angstrom": [[9.567, 5.524, 0.0], [-9.567, 5.524, 0.0], [0.0, 0.0, 47.996]], "sites_fractional": [["Ga", 0.002, 0.5044, 0.5833], ["Ga", 0.1732, 0.8382, 0.5826], ["Ga", 0.0033, 0.9994, 0.5844], ["Ga", 0.1684, 0.3371, 0.5851], ["Ga", 0.3337, 0.6669, 0.5857], ["Ga", 0.3391, 0.1687, 0.585], ["Ga", 0.5016, 0.5001, 0.5819], ["Ga", 0.6704, 0.834, 0.5846], ["Ga", 0.5032, 0.0035, 0.5854], ["Ga", 0.6713, 0.3354, 0.5848], ["Ga", 0.8309, 0.6642, 0.5822], ["Ga", 0.8373, 0.1691, 0.5863], ["N", 0.1704, 0.6691, 0.571], ["N", 0.339, 0.0043, 0.57], ["N", 0.17, 0.1692, 0.5724], ["N", 0.3352, 0.5014, 0.5707], ["N", 0.5028, 0.8347, 0.5727], ["N", 0.5047, 0.3362, 0.5707], ["N", 0.6672, 0.6682, 0.5702], ["N", 0.8366, 0.0014, 0.5719], ["N", 0.6726, 0.1688, 0.5714], ["N", 0.8344, 0.5004, 0.5702], ["N", 0.9999, 0.8315, 0.5709], ["N", 0.0022, 0.3364, 0.5716], ["Ga", 0.1675, 0.6669, 0.5304], ["Ga", 0.335, 0.0013, 0.5302], ["Ga", 0.1677, 0.1675, 0.5312], ["Ga", 0.333, 0.5002, 0.5304], ["Ga", 0.5001, 0.8338, 0.5313], ["Ga", 0.5007, 0.3332, 0.5304], ["Ga", 0.6666, 0.6672, 0.5298], ["Ga", 0.8337, 0.0007, 0.531], ["Ga", 0.6677, 0.1669, 0.531], ["Ga", 0.833, 0.4992, 0.53], ["Ga", 0.0001, 0.8333, 0.5302], ["Ga", 0.9999, 0.3332, 0.5309], ["N", 0.0, 0.5, 0.5171], ["N", 0.1667, 0.8333, 0.5171], ["N", 0.0, 0.0, 0.5171], ["N", 0.1667, 0.3333, 0.5171], ["N", 0.3333, 0.6667, 0.5171], ["N", 0.3333, 0.1667, 0.5171], ["N", 0.5, 0.5, 0.5171], ["N", 0.6667, 0.8333, 0.5171], ["N", 0.5, 0.0, 0.5171], ["N", 0.6667, 0.3333, 0.5171], ["N", 0.8333, 0.6667, 0.5171], ["N", 0.8333, 0.1667, 0.5171], ["Ga", 0.0, 0.5, 0.4764], ["Ga", 0.1667, 0.8333, 0.4764], ["Ga", 0.0, 0.0, 0.4764], ["Ga", 0.1667, 0.3333, 0.4764], ["Ga", 0.3333, 0.6667, 0.4764], ["Ga", 0.3333, 0.1667, 0.4764], ["Ga", 0.5, 0.5, 0.4764], ["Ga", 0.6667, 0.8333, 0.4764], ["Ga", 0.5, 0.0, 0.4764], ["Ga", 0.6667, 0.3333, 0.4764], ["Ga", 0.8333, 0.6667, 0.4764], ["Ga", 0.8333, 0.1667, 0.4764], ["N", 0.1667, 0.6667, 0.463], ["N", 0.3333, 1.0, 0.463], ["N", 0.1667, 0.1667, 0.463], ["N", 0.3333, 0.5, 0.463], ["N", 0.5, 0.8333, 0.463], ["N", 0.5, 0.3333, 0.463], ["N", 0.6667, 0.6667, 0.463], ["N", 0.8333, 1.0, 0.463], ["N", 0.6667, 0.1667, 0.463], ["N", 0.8333, 0.5, 0.463], ["N", 0.0, 0.8333, 0.463], ["N", 1.0, 0.3333, 0.463], ["Ga", 0.1667, 0.6667, 0.4222], ["Ga", 0.3333, 1.0, 0.4222], ["Ga", 0.1667, 0.1667, 0.4222], ["Ga", 0.3333, 0.5, 0.4222], ["Ga", 0.5, 0.8333, 0.4222], ["Ga", 0.5, 0.3333, 0.4222], ["Ga", 0.6667, 0.6667, 0.4222], ["Ga", 0.8333, 1.0, 0.4222], ["Ga", 0.6667, 0.1667, 0.4222], ["Ga", 0.8333, 0.5, 0.4222], ["Ga", 0.0, 0.8333, 0.4222], ["Ga", 1.0, 0.3333, 0.4222], ["N", 0.0, 0.5, 0.4089], ["N", 0.1667, 0.8333, 0.4089], ["N", 0.0, 0.0, 0.4089], ["N", 0.1667, 0.3333, 0.4089], ["N", 0.3333, 0.6667, 0.4089], ["N", 0.3333, 0.1667, 0.4089], ["N", 0.5, 0.5, 0.4089], ["N", 0.6667, 0.8333, 0.4089], ["N", 0.5, 0.0, 0.4089], ["N", 0.6667, 0.3333, 0.4089], ["N", 0.8333, 0.6667, 0.4089], ["N", 0.8333, 0.1667, 0.4089], ["Ga", 0.0, 0.5, 0.3681], ["Ga", 0.1667, 0.8333, 0.3681], ["Ga", 0.0, 0.0, 0.3681], ["Ga", 0.1667, 0.3333, 0.3681], ["Ga", 0.3333, 0.6667, 0.3681], ["Ga", 0.3333, 0.1667, 0.3681], ["Ga", 0.5, 0.5, 0.3681], ["Ga", 0.6667, 0.8333, 0.3681], ["Ga", 0.5, 0.0, 0.3681], ["Ga", 0.6667, 0.3333, 0.3681], ["Ga", 0.8333, 0.6667, 0.3681], ["Ga", 0.8333, 0.1667, 0.3681], ["N", 0.1667, 0.6667, 0.3548], ["N", 0.3333, 1.0, 0.3548], ["N", 0.1667, 0.1667, 0.3548], ["N", 0.3333, 0.5, 0.3548], ["N", 0.5, 0.8333, 0.3548], ["N", 0.5, 0.3333, 0.3548], ["N", 0.6667, 0.6667, 0.3548], ["N", 0.8333, 1.0, 0.3548], ["N", 0.6667, 0.1667, 0.3548], ["N", 0.8333, 0.5, 0.3548], ["N", 0.0, 0.8333, 0.3548], ["N", 1.0, 0.3333, 0.3548], ["H", 0.3333, 1.0, 0.3335], ["H", 0.1667, 0.1667, 0.3335], ["H", 0.3333, 0.5, 0.3335], ["H", 0.5, 0.8333, 0.3335], ["H", 0.6667, 0.6667, 0.3335], ["H", 0.6667, 0.1667, 0.3335], ["H", 0.8333, 0.5, 0.3335], ["H", 0.0, 0.8333, 0.3335], ["H", 1.0, 0.3333, 0.3335], ["Ga", 0.997, 0.4929, 0.9979], ["Ga", 0.1647, 0.8304, 0.9993], ["Ga", 0.0009, 0.0013, 0.0017], ["Ga", 0.1655, 0.3314, 0.0008], ["Ga", 0.331, 0.6646, 1.0], ["Ga", 0.3292, 0.1643, 0.0008], ["Ga", 0.5001, 0.501, 0.0013], ["Ga", 0.6666, 0.8328, 0.9993], ["Ga", 0.4969, 0.9964, 0.0021], ["Ga", 0.6595, 0.3284, 0.0005], ["Ga", 0.8318, 0.6668, 0.9994], ["Ga", 0.8237, 0.1651, 0.0006], ["N", 0.1608, 0.6611, 0.0128], ["N", 0.3309, 0.9985, 0.0135], ["N", 0.1651, 0.1651, 0.0144], ["N", 0.3315, 0.4994, 0.0133], ["N", 0.5008, 0.8318, 0.0136], ["N", 0.4967, 0.331, 0.0142], ["N", 0.667, 0.6679, 0.0138], ["N", 0.8328, 0.0023, 0.0131], ["N", 0.659, 0.1645, 0.0148], ["N", 0.8297, 0.4967, 0.0114], ["N", 0.0007, 0.8337, 0.0133], ["N", 0.9957, 0.3282, 0.0132], ["Ga", 0.1655, 0.6657, 0.0535], ["Ga", 0.3327, 0.9999, 0.0541], ["Ga", 0.1666, 0.1667, 0.0546], ["Ga", 0.3332, 0.5003, 0.054], ["Ga", 0.5005, 0.8328, 0.0541], ["Ga", 0.4997, 0.3329, 0.0544], ["Ga", 0.6671, 0.6673, 0.054], ["Ga", 0.8331, 0.0004, 0.054], ["Ga", 0.6656, 0.1666, 0.0549], ["Ga", 0.8333, 0.4998, 0.0532], ["Ga", 0.0006, 0.8332, 0.054], ["Ga", 0.9995, 0.333, 0.0538], ["N", 0.0, 0.5, 0.0674], ["N", 0.1667, 0.8333, 0.0674], ["N", 0.0, 0.0, 0.0674], ["N", 0.1667, 0.3333, 0.0674], ["N", 0.3333, 0.6667, 0.0674], ["N", 0.3333, 0.1667, 0.0674], ["N", 0.5, 0.5, 0.0674], ["N", 0.6667, 0.8333, 0.0674], ["N", 0.5, 0.0, 0.0674], ["N", 0.6667, 0.3333, 0.0674], ["N", 0.8333, 0.6667, 0.0674], ["N", 0.8333, 0.1667, 0.0674], ["Ga", 0.0, 0.5, 0.1082], ["Ga", 0.1667, 0.8333, 0.1082], ["Ga", 0.0, 0.0, 0.1082], ["Ga", 0.1667, 0.3333, 0.1082], ["Ga", 0.3333, 0.6667, 0.1082], ["Ga", 0.3333, 0.1667, 0.1082], ["Ga", 0.5, 0.5, 0.1082], ["Ga", 0.6667, 0.8333, 0.1082], ["Ga", 0.5, 0.0, 0.1082], ["Ga", 0.6667, 0.3333, 0.1082], ["Ga", 0.8333, 0.6667, 0.1082], ["Ga", 0.8333, 0.1667, 0.1082], ["N", 0.1667, 0.6667, 0.1216], ["N", 0.3333, 1.0, 0.1216], ["N", 0.1667, 0.1667, 0.1216], ["N", 0.3333, 0.5, 0.1216], ["N", 0.5, 0.8333, 0.1216], ["N", 0.5, 0.3333, 0.1216], ["N", 0.6667, 0.6667, 0.1216], ["N", 0.8333, 1.0, 0.1216], ["N", 0.6667, 0.1667, 0.1216], ["N", 0.8333, 0.5, 0.1216], ["N", 0.0, 0.8333, 0.1216], ["N", 1.0, 0.3333, 0.1216], ["Ga", 0.1667, 0.6667, 0.1623], ["Ga", 0.3333, 1.0, 0.1623], ["Ga", 0.1667, 0.1667, 0.1623], ["Ga", 0.3333, 0.5, 0.1623], ["Ga", 0.5, 0.8333, 0.1623], ["Ga", 0.5, 0.3333, 0.1623], ["Ga", 0.6667, 0.6667, 0.1623], ["Ga", 0.8333, 1.0, 0.1623], ["Ga", 0.6667, 0.1667, 0.1623], ["Ga", 0.8333, 0.5, 0.1623], ["Ga", 0.0, 0.8333, 0.1623], ["Ga", 1.0, 0.3333, 0.1623], ["N", 0.0, 0.5, 0.1757], ["N", 0.1667, 0.8333, 0.1757], ["N", 0.0, 0.0, 0.1757], ["N", 0.1667, 0.3333, 0.1757], ["N", 0.3333, 0.6667, 0.1757], ["N", 0.3333, 0.1667, 0.1757], ["N", 0.5, 0.5, 0.1757], ["N", 0.6667, 0.8333, 0.1757], ["N", 0.5, 0.0, 0.1757], ["N", 0.6667, 0.3333, 0.1757], ["N", 0.8333, 0.6667, 0.1757], ["N", 0.8333, 0.1667, 0.1757], ["Ga", 0.0, 0.5, 0.2164], ["Ga", 0.1667, 0.8333, 0.2164], ["Ga", 0.0, 0.0, 0.2164], ["Ga", 0.1667, 0.3333, 0.2164], ["Ga", 0.3333, 0.6667, 0.2164], ["Ga", 0.3333, 0.1667, 0.2164], ["Ga", 0.5, 0.5, 0.2164], ["Ga", 0.6667, 0.8333, 0.2164], ["Ga", 0.5, 0.0, 0.2164], ["Ga", 0.6667, 0.3333, 0.2164], ["Ga", 0.8333, 0.6667, 0.2164], ["Ga", 0.8333, 0.1667, 0.2164], ["N", 0.1667, 0.6667, 0.2298], ["N", 0.3333, 1.0, 0.2298], ["N", 0.1667, 0.1667, 0.2298], ["N", 0.3333, 0.5, 0.2298], ["N", 0.5, 0.8333, 0.2298], ["N", 0.5, 0.3333, 0.2298], ["N", 0.6667, 0.6667, 0.2298], ["N", 0.8333, 1.0, 0.2298], ["N", 0.6667, 0.1667, 0.2298], ["N", 0.8333, 0.5, 0.2298], ["N", 0.0, 0.8333, 0.2298], ["N", 1.0, 0.3333, 0.2298], ["H", 0.3333, 1.0, 0.251], ["H", 0.1667, 0.1667, 0.251], ["H", 0.3333, 0.5, 0.251], ["H", 0.5, 0.8333, 0.251], ["H", 0.6667, 0.6667, 0.251], ["H", 0.6667, 0.1667, 0.251], ["H", 0.8333, 0.5, 0.251], ["H", 0.0, 0.8333, 0.251], ["H", 1.0, 0.3333, 0.251], ["O", 0.647, 0.7882, 0.7783], ["O", 0.3246, 0.9802, 0.7109], ["O", 0.5034, 0.6711, 0.6613], ["O", 0.6674, 0.3289, 0.6232], ["Ge", 0.0933, 0.906, 0.6407], ["O", 0.7572, 0.2534, 0.9185], ["O", 0.058, 0.0077, 0.719], ["O", 0.5162, 0.0292, 0.623], ["Ge", 0.3598, 0.7525, 0.7792], ["O", 0.323, 0.403, 0.6667], ["O", 0.3226, 0.9346, 0.8618], ["O", 0.7717, 0.1351, 0.7737], ["O", 0.7042, 0.8542, 0.9616], ["O", 0.0055, 0.9807, 0.623], ["Ge", 0.6582, 0.3392, 0.8402], ["Ge", 0.094, 0.1733, 0.9422], ["Zn", 0.2242, 0.7648, 0.7201], ["Ge", 0.8836, 0.9074, 0.7089], ["Ge", 0.2138, 0.0511, 0.7012], ["Ge", 0.8427, 0.8404, 0.9487], ["Ge", 0.3565, 0.3893, 0.701], ["O", 0.3421, 0.1812, 0.8689], ["Ge", 0.3413, 0.5137, 0.6383], ["O", 0.6224, 0.1267, 0.7233], ["Ge", 0.6497, 0.6649, 0.6407], ["O", 0.5192, 0.1868, 0.6722], ["O", 0.9982, 0.4123, 0.9042], ["O", 0.5182, 0.1035, 0.7818], ["O", 0.2082, 0.7461, 0.7641], ["O", 0.7923, 0.9058, 0.8607], ["Zn", 0.9976, 0.3456, 0.6435], ["O", 0.3365, 0.5881, 0.7807], ["O", 0.3313, 0.8149, 0.9123], ["Ge", 0.8987, 0.58, 0.6423], ["O", 0.7603, 0.388, 0.87], ["Ge", 0.4694, 0.7661, 0.6866], ["O", 0.8447, 0.7793, 0.8104], ["O", 0.0071, 0.0039, 0.9609], ["O", 0.5745, 0.9451, 0.8809], ["Ge", 0.9357, 0.5554, 0.7053], ["O", 0.4729, 0.3548, 0.9136], ["O", 0.0433, 0.7297, 0.7122], ["Ge", 0.5157, 0.1779, 0.6352], ["O", 0.0737, 0.7526, 0.8179], ["O", 0.5586, 0.4188, 0.8423], ["Ge", 0.6157, 0.1482, 0.9426], ["O", 0.9945, 0.0802, 0.7893], ["O", 0.0281, 0.2528, 0.7433], ["O", 0.5213, 0.4926, 0.964], ["O", 0.4842, 0.8635, 0.7532], ["O", 0.9911, 0.4649, 0.9603], ["O", 0.3903, 0.8534, 0.8097], ["O", 0.3694, 0.1832, 0.6225], ["Ge", 0.5161, 0.535, 0.8581], ["Ge", 0.5315, 0.0267, 0.8127], ["O", 0.326, 0.2241, 0.7096], ["Ge", 0.6847, 0.587, 0.7056], ["O", 0.3466, 0.689, 0.9624], ["O", 0.3464, 0.4323, 0.8718], ["O", 0.4919, 0.102, 0.9141], ["Ge", 0.4683, 0.3325, 0.9493], ["Ge", 0.1653, 0.0932, 0.7859], ["O", 0.5148, 0.4942, 0.7179], ["O", 0.7198, 0.3547, 0.7576], ["O", 0.7951, 0.7417, 0.7241], ["O", 0.9026, 0.4828, 0.671], ["Ge", 0.9276, 0.3222, 0.9383], ["O", 0.6066, 0.6389, 0.887], ["O", 0.1752, 0.1797, 0.9107], ["O", 0.1695, 0.321, 0.9629], ["Ge", 0.7783, 0.774, 0.8829], ["O", 0.1968, 0.8432, 0.9617], ["Ge", 0.5, 0.0621, 0.6962], ["O", 0.5006, 0.5265, 0.6216], ["Ge", 0.7148, 0.0081, 0.8578], ["Ge", 0.6538, 0.1781, 0.7578], ["O", 0.8718, 0.1712, 0.624], ["Ge", 0.0755, 0.7669, 0.781], ["Ge", 0.3256, 0.2899, 0.8923], ["O", 0.5495, 0.6506, 0.8299], ["O", 0.3204, 0.1845, 0.9624], ["Zn", 0.8576, 0.013, 0.6423], ["O", 0.1904, 0.8611, 0.6199], ["O", 0.8547, 0.7021, 0.9619], ["O", 0.9835, 0.748, 0.6576], ["O", 0.7744, 0.19, 0.9644], ["O", 0.8533, 0.689, 0.8643], ["O", 0.9454, 0.1748, 0.9307], ["O", 0.7064, 0.8244, 0.6231], ["Ge", 0.6237, 0.8351, 0.7455], ["O", 0.1804, 0.3744, 0.6231], ["O", 0.2625, 0.0812, 0.8143], ["Ge", 0.7678, 0.4855, 0.7817], ["O", 0.9234, 0.6225, 0.7689], ["O", 0.8315, 0.9192, 0.6766], ["O", 0.5524, 0.1554, 0.8379], ["O", 0.866, 0.8567, 0.913], ["O", 0.698, 0.5982, 0.6692], ["O", 0.2983, 0.6838, 0.6961], ["Ge", 0.0645, 0.3568, 0.7125], ["Ge", 0.9091, 0.1138, 0.7627], ["O", 0.0163, 0.2835, 0.6806], ["O", 0.1866, 0.0294, 0.6661], ["O", 0.0102, 0.4711, 0.7238], ["O", 0.4968, 0.9868, 0.9619], ["O", 0.6665, 0.9962, 0.8228], ["O", 0.6009, 0.2869, 0.9605], ["O", 0.8423, 0.182, 0.8643], ["O", 0.5801, 0.7596, 0.713], ["O", 0.6382, 0.5324, 0.7841], ["O", 0.7855, 0.6204, 0.6207], ["Ge", 0.2476, 0.0334, 0.8493], ["O", 0.8065, 0.974, 0.7372], ["Ge", 0.9591, 0.7897, 0.8368], ["Ge", 0.3309, 0.8235, 0.9483], ["Ge", 0.666, 0.6815, 0.8023], ["O", 0.5368, 0.9438, 0.6798], ["O", 0.1125, 0.9308, 0.7692], ["O", 0.0666, 0.9465, 0.8544], ["Zn", 0.2721, 0.4143, 0.7636], ["Ge", 0.4296, 0.9597, 0.8909], ["O", 0.9815, 0.5079, 0.6217], ["Ge", 0.8474, 0.3124, 0.8852], ["O", 0.783, 0.4172, 0.8137], ["O", 0.248, 0.4306, 0.7215], ["O", 0.3278, 0.6518, 0.6237], ["O", 0.7605, 0.4888, 0.7144], ["O", 0.2734, 0.2499, 0.7707]]}, "definitions": "The barrier for holes is the channel's valence edge less the insulator's, and that for electrons is the insulator's conduction edge less the channel's. By our own rule, the glass's valence edge passes over one filled level for every 20 anions, which in oxides usually puts it 0.2 to 0.7 eV under the highest, and with nitrogen can put it further. Its conduction edge passes over up to as many empty levels that are spread over fewer than ten atoms.", "run_times": ["r²SCAN and HSE06 on the channel's crystal (4 atoms): 11 s on 16 vCPUs (Intel Xeon).", "melt, quench and vibrations of the glass with PET-MAD, 6 runs (116 atoms): 1,964 to 2,611 s each on 4 vCPUs (AMD EPYC).", "r²SCAN relaxation of the glass in the DFT code, 6 runs (116 atoms): 251 to 923 s each on 16 vCPUs (Intel Xeon).", "levels of the glass in the DFT code, once with HSE06 and twice with dielectric-dependent PBE0, 6 runs (116 atoms): 713 to 1,367 s each on 16 vCPUs (Intel Xeon).", "melt and quench of the insulator on the channel with PET-MAD, 10 runs (296 atoms): 605 to 1,710 s each on 16 vCPUs (AMD EPYC, Intel Xeon).", "r²SCAN relaxation of the stack in the DFT code, 10 runs (386 atoms): 270 to 1,514 s each on 16 vCPUs (Intel Xeon)."]}